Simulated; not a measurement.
{"formula": "RbSbTeO6", "space_group": "P312", "property": "relaxed structure and formation energy", "method": {"name": "r²SCAN", "program": "our DFT code", "known_error": "On oxides and halides in our tests, it missed measured formation enthalpies by 0.07 eV per atom and volumes by 1% on average. Its competing phases and elements may have used any of our builds. Put on one zero, their energies agreed within 0.13 meV per atom in nine of ten, but about one magnetic run in fifty ended in another state."}, "notes": ["A learned potential took the relaxation's first steps, and DFT finished it. No distortion of lower symmetry was looked for, except any that an order of spins or orbitals brings, so the crystal may be unstable against one.", "The values with spin–orbit coupling rest on a further run, with no atom moved. All the others leave it out. In our tests on six compounds, our DFT code and VASP differed by 0.01 eV per atom on average in the coupling's effect on the formation energy.", "The hull is built from a list of measured and predicted phases of these elements, in the same method. Most of those were relaxed by a learned potential and then loosely by DFT, which in a few left the potential's cell as it was.", "The formation energy is relative to bcc Rb, rhombohedral Sb, trigonal Te and O₂ molecules.", "The gap in r²SCAN is typically 20 to 30% too narrow, by our tests."], "values": {"formation_energy_eV_per_atom": -1.493, "energy_above_hull_meV_per_atom": 24, "cohesive_energy_eV_per_atom": 4.0, "band_gap_eV": 3.5, "gap_is_direct": false, "least_direct_gap_eV": 3.66, "density_g_per_cm3": 4.69, "volume_Å3_per_atom": 16.95, "magnetic_order": "none", "formation_energy_with_spin_orbit_eV_per_atom": -1.481, "band_gap_with_spin_orbit_eV": 3.51, "least_direct_gap_with_spin_orbit_eV": 3.66, "dimensions_of_bonding": 3, "is_polar": false, "nearest_neighbours_Å": {"Te–O": 1.94, "Sb–O": 2.0, "Rb–O": 2.91}, "neighbours": {"Rb": "6 O at 2.91 Å", "Sb": "6 O at 2.00 Å [SbO₆ octahedron, angles 78 to 99°]", "Te": "6 O at 1.94 Å [TeO₆ octahedron, angles 81 to 99°]", "O": "1 Te at 1.94 Å, 1 Sb at 2.00 Å (Te–O–Sb 101°) and 1 Rb at 2.91 Å"}, "lowest_mixture_of_other_formulas": [{"formula": "RbTe2O6", "space_group": "C2/m", "share_of_atoms": 0.5, "formation_energy_eV_per_atom": -1.272, "structure_is_by_analogy": true}, {"formula": "Rb2Sb4O11", "space_group": "C2/m", "share_of_atoms": 0.472, "formation_energy_eV_per_atom": -1.681, "structure_is_from": "the Materials Project"}, {"formula": "O2", "space_group": "C2/m", "share_of_atoms": 0.028, "formation_energy_eV_per_atom": -0.028, "structure_is_from": "the Materials Project"}], "energy_above_that_mixture_meV_per_atom": -62}, "structure": {"cell": {"a": 5.255, "c": 6.38}, "sites": [["Rb", "1a", 0, 0, 0], ["Sb", "1d", "1/3", "2/3", 0.5], ["Te", "1f", "2/3", "1/3", 0.5], ["O", "6l", 0.3887, 0.0083, 0.6728]], "relaxed_in": "r²SCAN", "before_relaxation": {"source": "a calculated one from the Alexandria database", "space_group": "P312", "cell": {"a": 5.327, "c": 6.448}, "sites": [["Rb", "1a", 0, 0, 0], ["Sb", "1d", "1/3", "2/3", 0.5], ["Te", "1f", "2/3", "1/3", 0.5], ["O", "6l", 0.3903, 0.0082, 0.6745]]}}, "notes_on_the_results": {"notes": ["Through its 6 O, Sb shares edges with 3 Te. Through its 6 O, Te shares edges with 3 Sb. That count leaves out Rb.", "The crystal lies 24 meV per atom above another structure of this formula, one from our own calculations in space group Imma. That structure has a formation energy of −1.517 eV per atom and 14.7 Å³ per atom, and is listed with 18 atoms in its primitive cell. On its own mesh of k-points, that structure's gap is 1.8 eV in r²SCAN.", "The relaxed crystal is itself among the listed phases, one from Alexandria.", "No moments survive from a start with parallel spins.", "The band gap is indirect, from a point near k = (0.34, 0.31, 0.39) to Γ. The least direct gap lies at Γ. Here k is in the reciprocal axes of the conventional cell."]}, "run_times": {"relaxation_and_ground_state": ["The learned potential PET-MAD, first guess at the structure, which DFT may not use (9 atoms): 16 s on 4 vCPUs (Intel Xeon).", "Our DFT code, r²SCAN single point, 3 runs (9 atoms): from 7 s (48 k-points) to 16 s (81 k-points, spin-polarised) on 4 vCPUs, summing to 33 s.", "Our DFT code, r²SCAN relaxation (9 atoms, 81 k-points, 5 steps): 14 s on 4 vCPUs (Intel Xeon 6975P-C).", "Our DFT code, r²SCAN single point with band energies, 3 runs (9 atoms, 81 k-points): from 11 s (bands at 15 k-points) to 19 s (bands at 67 k-points) on 4 vCPUs (Intel Xeon), summing to 45 s.", "Our DFT code, r²SCAN+SOC single point with band energies (9 atoms, 48 k-points, bands at 10 k-points): 11 s on 4 vCPUs (Intel Xeon 6975P-C).", "Together these used 7.9 vCPU-minutes."]}}